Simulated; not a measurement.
{"property": "binding of a point defect to a dislocation", "host": "AlSb", "host_structure": "zinc-blende", "dislocation": "90° Shockley partial", "burgers_vector": "1/6⟨112⟩, 2.52 Å long", "line": "⟨110⟩", "glide_plane": "{111}", "core": "Sb core", "form": "glide set, with the double-period reconstruction", "defect": "interstitial O", "series": ["Interstitials at the 90° Shockley partial (Sb core; double period) in AlSb, by defect", "Interstitial O at the dislocations of AlSb, by dislocation"], "definition": "The defect's energy in the perfect crystal less that at its best place found at the core, each over the same cell without it, so that a positive value means attraction. The defect is defined by the atoms added and removed, and may take any shape. The main value has the Fermi level 40% of the way up each method's own gap, which is about as near to the middle as the clean cores stay neutral in both r²SCAN and HSE06, and on each side the charge that HSE06 makes stable there, among those found. The cores' own bands keep their filling.", "cell": "A periodic cell of 576 atoms, 17.5 Å long along the line, has two straight dislocations of opposite sign, joined by a ribbon of intrinsic stacking fault. Each lies 21 Å from the nearest other, and the cell was strained to cancel its mean stress, except along the line. The two cores are chemically unlike, and can carry opposite charges, which shifts each one's electrostatic potential. One dislocation takes the defect.", "method": "Plane-wave PAW DFT in our DFT code, at 0 K, with no vibrations or spin–orbit coupling. Every run has a cutoff of 330 eV (the middle of its fade, and below the program's default for many elements), with our DFT code's larger frozen core for Sb, and Gaussian smearing of 0.01 eV. r²SCAN relaxed the structures, at its own lattice. The values in HSE06 and a dielectric-dependent r²SCAN hybrid (9.7% exact exchange, which is 1/ε∞ in r²SCAN) are single points on those. Each supercell's energy follows our DFT code's search for lower electronic states, magnetic ones included. The reference is a perfect supercell of 576 atoms with the same length along the line. Forces are under 0.02 eV/Å, at the k-point (¼, ¼, ¼). Charged cells have Kumagai and Oba's correction, with r²SCAN's static permittivity (a mean of 11.6), and the two cells are aligned by the potential at the atoms farthest from the cores. A charge counts only where our own test finds its carriers bound to the defect, and not spread through the cell or along a core. A carrier that only a hybrid's own relaxation would trap is missed.", "search": "At the core the learned potential PET-MAD made 96 relaxations, from unlike hollows and other places and from random leaps. At each charge of the main search another learned potential relaxed 76 starts. In 192 more in all, the interstitial had changed places with a near atom. DFT relaxed 30 structures: the lowest of those, and at other charges its own lowest and some with a bond opened. The perfect crystal was searched likewise, with 9 in DFT.", "known_errors": "This kind of calculation missed its small check against measurements. In Si, r²SCAN binds neutral O 44% and neutral B 90% more strongly than measured, and neutral Au 53% more weakly, though measurements average over sites. A weaker check of sites, mostly against images of nitride alloys, passed with 9 of 10: in eight cases in GaN, AlN and diamond (four from one experiment) r²SCAN puts the solute on the observed side of the core, as its size alone would, and in GaN it picks the dislocation that gathers more Al, but not the one that gathers more Mg. Binding energies in other hosts, and the charge levels, are unchecked. In 15 repeats, a cell with 1.8 times the atoms changed r²SCAN's binding by 0.025 eV (3%) on average, and by up to 0.08 eV (20%) for a charged dopant in GaAs. In 5, a longer line changed it by 0.016 eV (1%) on average. In 29 random cases, two searches from different seeds, one twice as wide and neither with exchanges of atoms, gave main values within 0.05 eV in 25. For a vacancy and an interstitial in SiC they differed by 0.6 and 0.7 eV (19 and 66%). In 6 cases the energy at some charge differed by over 0.1 eV, so the other charges and the levels are less sure. On 67 bindings in 14 semiconductors, r²SCAN in VASP differed by 0.024 eV (2%) on average, and at most by 0.18 eV (43%), for Cu in InP. That leaves out five in which VASP ended in another spin state, and those in which it gave no value. In 58 tests of r²SCAN, PBEsol and RPBE on small cells, these settings gave forces within 0.5% of those at 600 eV with the default cores.", "doubts": ["A charged defect's binding here includes the electrostatic potential of a charged line, which depends on the distance to the other core, and in a real crystal on its screening."], "charge": {"at_the_core": -2, "in_the_perfect_crystal": -2}, "binding_energy_eV": {"r²SCAN": 1.35, "HSE06": 1.4, "dielectric-dependent r²SCAN hybrid": 1.4}, "agreement": "All find attraction. They span 0.05 eV, or 4% of their mean size.", "by_charge": {"+2": {"r²SCAN at the core": "leaves holes in a band", "r²SCAN in the perfect crystal": "leaves holes in a band"}, "0": {"r²SCAN at the core": "3 Al at 1.82–1.87 Å, 0.0 μB", "r²SCAN in the perfect crystal": "1 Al + 1 Sb at 1.68–1.93 Å, 0.0 μB", "binding_eV": {"r²SCAN": 1.12, "HSE06": 1.04}}, "−1": {"r²SCAN at the core": "3 Al at 1.82–1.87 Å, 1.0 μB", "r²SCAN in the perfect crystal": "3 Al at 1.82–1.85 Å, 1.0 μB", "binding_eV": {"r²SCAN": 1.06}}, "−2": {"r²SCAN at the core": "3 Al at 1.81–1.89 Å, 0.0 μB", "r²SCAN in the perfect crystal": "3 Al at 1.85 Å, 0.0 μB", "binding_eV": {"r²SCAN": 1.35, "HSE06": 1.4}}, "−3": {"r²SCAN at the core": "3 Al at 1.80–1.91 Å, 1.0 μB, but not stable while the clean core is neutral, so the core itself may hold these carriers", "r²SCAN in the perfect crystal": "not calculated"}}, "charge_levels": {"about": "Transitions between the charges that count, in eV above the perfect crystal's valence edge, so with no shallow, hydrogen-like ones. HSE06 has only the charges that r²SCAN makes stable, or nearly so, in or near its gap, at the core or in the crystal. The core's are given only within the window in which the clean core stays neutral, as judged by the clean array's bands and by opening a bond to trap two carriers. Here it's narrowed by a deeper trap, which separate runs found by relaxing a guest's charged form without the guest.", "r²SCAN": {"crystal's_gap": 1.52, "in_the_perfect_crystal": {"0/−2": 0.46}, "window": [0.31, 0.63], "at_the_core": {"0/−2": 0.35}, "binding_eV_with_the_Fermi_level_at_the_window's_ends": [1.12, 1.35]}, "HSE06": {"crystal's_gap": 1.79, "in_the_perfect_crystal": {"0/−2": 0.7}, "window": [0.31, 0.85], "at_the_core": {"0/−2": 0.53}, "binding_eV_with_the_Fermi_level_at_the_window's_ends": [1.04, 1.4]}}, "by_place": {"about": "r²SCAN's binding at each unlike place that it relaxed, with the charge 0 there and in the perfect crystal. It leaves out 3 where the defect didn't hold that charge or the other dislocation changed, which may be lower.", "columns": ["x from the core's middle (Å)", "y", "the clean site's volume (% over the crystal's)", "nearest atoms", "binding (eV)"], "rows": [[0.3, -1.2, 1.5, "3 Al at 1.82–1.87 Å", 1.12], [1.6, 2.4, 2.3, "2 Al + 1 Sb at 1.80–2.22 Å", 0.85], [0.3, -0.9, 3.5, "3 Al at 1.86–1.91 Å", 0.79], [0.7, 0.5, 3.1, "1 Al + 1 Sb at 1.72–1.95 Å", 0.66], [-0.2, 0.4, 2.7, "1 Al + 1 Sb at 1.71–1.95 Å", 0.65], [1.6, 2.9, 4.0, "1 Al + 1 Sb at 1.71–1.95 Å", 0.6]]}, "structures_in_r²SCAN": {"about": "Of the main states. Atoms are given in Å from the guest, with z along the line, and at the core y normal to {111}. The crystal's nearest neighbours are 2.68 Å apart. An interstitial's clean site is the six nearest atoms of the clean cell. A Löwdin charge depends on its basis, and suits only a comparison of the two places.", "clean_core": {"period_ang": 8.74, "in_8.74_ang_of_line": {"rings_of_3_4_5_or_7_atoms": {"5": 4, "7": 8}, "atoms_without_their_four_usual_neighbours": {"Sb bonded to 3 Al and 1 Sb": 4}}, "shortest_and_longest_bonds_ang": {"Al–Sb": [2.61, 2.79], "Sb–Sb": [2.9, 2.9]}, "least_and_greatest_bond_angle_deg": [95, 133]}, "at_the_core": {"ang_from_the_core's_middle": 1.8, "side": "away from the extra half-plane (stretched)", "clean_site's_Voronoi_volume_percent_over_the_crystal's": 2.9, "electron's_potential_energy_at_the_clean_site_over_the_far_atoms'_eV": -0.51, "nearest_atoms": "3 Al at 1.81–1.89 Å", "host_atoms_that_moved_over_0.3_bonds": 3, "Lowdin_charge_e": -0.85, "moment_added_to_the_cell_muB": 0.0, "charge_correction_eV": 0.22, "atoms": ["O 0.00 0.00 0.00", "Al 1.80 -0.15 -0.18", "Al -1.44 -0.20 -1.12", "Al -0.38 -0.17 1.84", "Sb -2.30 -1.68 1.01", "Sb 2.01 -1.35 2.18", "Sb -1.47 2.34 -2.00", "Sb 2.51 2.40 0.04", "Sb 1.94 -1.52 -2.46", "Sb -1.31 2.31 2.34", "Sb -0.78 -1.43 -3.46", "Al 1.14 3.22 -2.11", "Al 1.22 3.27 2.25", "Al -2.73 3.20 0.18", "Al -1.58 -4.20 0.35"]}, "in_the_perfect_crystal": {"nearest_atoms": "3 Al at 1.85 Å", "host_atoms_that_moved_over_0.3_bonds": 0, "Lowdin_charge_e": -0.87, "moment_added_to_the_cell_muB": 0.0, "charge_correction_eV": 0.23, "atoms": ["O 0.00 0.00 0.00", "Al -1.66 -0.76 0.28", "Al 0.16 1.82 0.28", "Al 1.08 -0.76 -1.29", "Sb 1.61 1.77 -1.95", "Sb -1.13 -2.11 -1.95", "Sb -2.50 1.77 0.42", "Al 1.54 -1.09 2.68", "Sb 2.75 -1.95 0.45", "Sb 1.50 1.59 2.60", "Sb -1.00 -1.95 2.60", "Al 0.22 2.56 -4.04", "Al -2.34 -1.07 -4.04", "Al -3.62 2.56 -1.82"]}}, "run_times": ["r²SCAN relaxation of the host alone in the dipole's cell, with a search for lower electronic states, in our DFT code (576 atoms): 659 s on 32 vCPUs (AMD EPYC).", "a search of a defect's sites and shapes, with the learned potential PET-MAD, 2 runs (576 atoms): 392 to 522 s each on 16 vCPUs (AMD EPYC, AMD EPYC 9755).", "r²SCAN relaxation of the defect in the dipole's cell, with a search for lower electronic states, in our DFT code, 30 runs (577 atoms): 39 to 163 s each on one H100.", "relaxations with a learned potential, and not DFT, 14 runs (577 atoms): 7 to 23 s each on one shared H100.", "r²SCAN relaxation of the host after the guest has left, in the dipole's cell, with a search for lower electronic states, in our DFT code, 6 runs (576 atoms): 56 to 256 s each on one H100.", "HSE06 single point of the defect in the dipole's cell, with a search for lower electronic states, in our DFT code, 3 runs (577 atoms): 70 to 74 s each on one H100.", "HSE06 single point of the host alone in the dipole's cell, with a search for lower electronic states, in our DFT code (576 atoms): 63 s on one H100.", "r²SCAN relaxation of carriers that the clean core traps, in the dipole's cell, with a search for lower electronic states, in our DFT code, 2 runs (576 atoms): 58 to 95 s each on one H100.", "HSE06 single point of carriers that the clean core traps, in the dipole's cell, with a search for lower electronic states, in our DFT code (576 atoms): 68 s on one H100.", "dielectric-dependent r²SCAN hybrid single point of the defect in the dipole's cell, with a search for lower electronic states, in our DFT code (577 atoms): 104 s on one H100.", "dielectric-dependent r²SCAN hybrid single point of the host alone in the dipole's cell, with a search for lower electronic states, in our DFT code (576 atoms): 90 s on one H100.", "r²SCAN relaxation of the host alone in the perfect supercell, with a search for lower electronic states, in our DFT code (576 atoms): 31 s on one H100.", "r²SCAN relaxation of the defect in the perfect supercell, with a search for lower electronic states, in our DFT code, 9 runs (577 atoms): 38 to 444 s each on one H100.", "HSE06 single point of the defect in the perfect supercell, with a search for lower electronic states, in our DFT code, 2 runs (577 atoms): 74 to 81 s each on one H100.", "HSE06 single point of the host alone in the perfect supercell, with a search for lower electronic states, in our DFT code (576 atoms): 67 s on one H100.", "dielectric-dependent r²SCAN hybrid single point of the defect in the perfect supercell, with a search for lower electronic states, in our DFT code (577 atoms): 112 s on one H100.", "dielectric-dependent r²SCAN hybrid single point of the host alone in the perfect supercell, with a search for lower electronic states, in our DFT code (576 atoms): 93 s on one H100."]}